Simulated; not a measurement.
{"formula": "Sr2ScAu3Sn4", "space_group": "P-4m2", "property": "electric field gradients and quadrupole couplings", "method": {"name": "r²SCAN", "program": "dft", "known_error": "These runs use's own PAW data, which differ from the ground state's."}, "notes": ["The gradients are for atoms at rest. Vzz is the tensor's principal value of largest size. A coupling is the size of eQVzz/h, for the isotope's tabulated quadrupole moment Q (Stone, IAEA, INDC(NDS)-0833, 2021). A site's number counts its element's sites in the structure's order.", "Spin–orbit coupling is left out, which can move the gradients at and beside Au and Sn. In our tests it moved some heavy elements' by next to nothing, and Bi's in Bi₂Se₃ by over half.", "The remaining notes are on the crystal's structure and ground state.", "r²SCAN puts grey tin, the reference for Sn, about 0.1 eV per atom too far below white tin, the metal (against the real difference in Mehl et al., arXiv:2010.07168). So a metal's formation energy can be about 0.1 eV too high for each Sn atom, as our fit to measured intermetallics also finds, with a wide scatter. That changes its energy above the hull only where elemental Sn is a competing phase."], "caution": "Some of these results are doubtful; see the notes after them.", "structure": {"cell": {"a": 4.554, "c": 12.343}, "sites": [["Sr", "2g", 0, 0.5, 0.2553], ["Sc", "1a", 0, 0, 0], ["Au", "1b", 0.5, 0.5, 0], ["Au", "2g", 0, 0.5, 0.6386], ["Sn", "1c", 0.5, 0.5, 0.5], ["Sn", "1d", 0, 0, 0.5], ["Sn", "2g", 0, 0.5, 0.8581]], "relaxed_in": "r²SCAN", "starting_structure": "a calculated one from the Alexandria database"}, "values": {"sites": {"Sr": {"Vzz_1e21_V_per_m2": 2.68, "asymmetry": 0.67, "isotope": "87Sr", "quadrupole_coupling_size_MHz": 19.8, "highest_NQR_line_MHz": 3.17}, "Sc": {"Vzz_1e21_V_per_m2": -1.3, "asymmetry": 0.0, "isotope": "45Sc", "quadrupole_coupling_size_MHz": 6.92, "highest_NQR_line_MHz": 1.48}, "Au1": {"Vzz_1e21_V_per_m2": 3.59, "asymmetry": 0.0, "Vzz_axis": "along c", "isotope": "197Au", "quadrupole_coupling_size_MHz": 47.5, "highest_NQR_line_MHz": 23.8}, "Au2": {"Vzz_1e21_V_per_m2": -13.6, "asymmetry": 0.05, "Vzz_axis": "along c (towards a neighbouring Sn)", "isotope": "197Au", "quadrupole_coupling_size_MHz": 179, "highest_NQR_line_MHz": 89.8}, "Sn1": {"Vzz_1e21_V_per_m2": -15.0, "asymmetry": 0.0}, "Sn2": {"Vzz_1e21_V_per_m2": -14.8, "asymmetry": 0.0}, "Sn3": {"Vzz_1e21_V_per_m2": -21.8, "asymmetry": 0.75}}}, "ground_state": {"method": "r²SCAN", "program": "dft", "energy_above_hull_meV_per_atom": 94, "magnetic_order": "none"}, "notes_on_the_results": {"notes": ["By Löwdin's projections in the DFT code, Au1's d orbitals hold 9.64 electrons, and dxy + dx²−y² − (dxz + dyz)/2 − dz² is 0.00, with z along the axis of Vzz; Au2's d orbitals hold 9.64 electrons, and dxy + dx²−y² − (dxz + dyz)/2 − dz² is 0.00, with z along the axis of Vzz. These counts move charge from anions to cations, so they compare only between sites with like neighbours, and to about 0.03 electron. A positive imbalance makes Vzz more positive, but uneven p orbitals, which aren't counted, often outweigh it.", "The gradient at Au1 and Au2 is less sure than the known error says. Those of linear gold(I) were 11 to 38% too small, and those of square-planar gold(III) up to 1.9 mm/s off, most of all where the measured one is near zero.", "At Sr, Sc, Sn1, Sn2 and Sn3, a coarser mesh of k-points may change the gradient by up to a quarter, or by 0.04 × 10²¹ V/m² where it is small."]}, "run_times": {"this_property": ["r²SCAN single point with electric field gradients (10 atoms, 1,568 k-points): 3.1 min on 4 vCPUs (Intel Xeon).", "r²SCAN single point with electric field gradients on a coarser k-mesh as a check (10 atoms, 726 k-points): 68 s on 4 vCPUs (Intel Xeon).", "r²SCAN single point (10 atoms, 384 k-points): 99 s on 4 vCPUs (Intel Xeon).", "Together these used 24 vCPU-minutes."]}}